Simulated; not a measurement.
{"formula": "La3MnFeS7", "space_group": "P6_3", "property": "surface energy and band edges", "of": {"face": "(1 1 -2 1)", "terminations": ["half a plane of S, with MnS at 0.28 Å beneath it as cut", "half a plane of S, with Fe at 0.30 Å beneath it as cut"]}, "method": {"name": "r²SCAN on a slab", "program": "dft"}, "notes": ["The cut leaves half of one plane on each side, and a face that ends in a whole plane can have very different values.", "The slab's two sides differ, so its energy and stress are their means, and any pair of numbers is in the order of the terminations.", "The slab is bare and stoichiometric. A learned potential (PET-OMat) chose its cut.", "The remaining notes are on the crystal's structure and ground state.", "r²SCAN can choose the wrong magnetic order, or give one to a crystal that really has none."], "caution": "Some of these results are doubtful; see the notes after them.", "values": {"mean_surface_energy_J_per_m2": null, "ionisation_energy_eV": null, "electron_affinity_eV": null}, "structure": {"cell": {"a": 10.28, "c": 6}, "sites": [["La", "6c", 0.1396, 0.3755, 0], ["Mn", "2a", 0, 0, 0.2261], ["Fe", "2b", "1/3", "2/3", 0.5844], ["S", "2b", "1/3", "2/3", 0.2129], ["S", "6c", 0.0871, 0.2335, 0.4689], ["S", "6c", 0.1012, 0.5828, 0.7249]], "relaxed_in": "r²SCAN", "starting_structure": "a calculated one from the Materials Project", "slab": {"atoms": 120, "thickness_A": 19.5, "surface_cell": {"a": 11.9, "b": 11.9, "gamma": 96.8}}}, "ground_state": {"method": "r²SCAN", "program": "dft", "energy_above_hull_meV_per_atom": 0, "magnetic_order": "antiferromagnetic"}, "notes_on_the_results": {"notes": ["As cut, the slab has an electric field inside, from a polar cut or from charge that passes between its sides, and it wasn't relaxed. Another termination of this face needn't have one. Such a field tilts a slab's levels, and makes its energy depend on its thickness. So its figures are unreliable, and none is given as a value.", "The cut breaks 12.8 La–S (2.87 to 3.43 Å), 2.1 Mn–S (2.56 to 2.61 Å) and 0.7 Fe–S (2.26 Å) bonds per nm², besides 0.7 Mn–Mn (3.00 Å) contacts, for the two new faces together.", "The remaining notes are on the crystal's structure and ground state.", "Without a U, the gap in r²SCAN of a compound with moments on an open d shell can be several times too narrow."], "on_the_method": {"known_error": "None applies, since it gives no value."}}, "run_times": {"this_property": ["The learned potential PET-OMat, first guess at the structure, which DFT may not use (24 atoms): 11 s on 4 vCPUs (AMD EPYC).", "The learned potential PET-OMat, screening and relaxations of candidate slabs, 6 runs: from 67 s (at most 96 atoms, 1 face) to 5.6 min (at most 96 atoms, 12 faces) on 16 vCPUs, summing to 15 min.", "r²SCAN single point, 13 runs (spin-polarised): from 29 s (48 atoms, 4 k-points, cell with vacuum) to 10 min (120 atoms, 4 k-points, cell with vacuum) on 16 vCPUs, summing to 43 min.", "r²SCAN single point, 3 runs (24 atoms, spin-polarised): from 37 s (16 k-points) to 89 s (24 k-points) on 4 vCPUs (AMD EPYC), summing to 3.5 min.", "r²SCAN single point, 2 runs (120 atoms, 30 k-points, spin-polarised, cell with vacuum): 21 to 31 min each on 32 vCPUs.", "r²SCAN relaxation in a fixed cell, 4 runs (spin-polarised, cell with vacuum): from 75 s (48 atoms, 6 k-points, 6 steps) to 4.7 min (72 atoms, 12 k-points, 6 steps) on 16 vCPUs (AMD EPYC), summing to 10 min.", "r²SCAN single point with band energies, 2 runs (72 atoms, bands at 17 k-points, spin-polarised, cell with vacuum): 4.0 min (8 k-points) and 5.0 min (15 k-points) on 16 vCPUs (AMD EPYC).", "r²SCAN single point with band energies (24 atoms, 16 k-points, bands at 1 k-point, spin-polarised): 43 s on 4 vCPUs (AMD EPYC).", "HSE06 single point with band energies (24 atoms, 16 k-points, bands at 4 k-points, spin-polarised): 2.5 min on 16 vCPUs (AMD EPYC).", "HSE06 single point, 3 runs (48 atoms, spin-polarised, cell with vacuum): from 2.4 min (4 k-points) to 4.9 min (6 k-points) on 16 vCPUs (AMD EPYC), summing to 12 min.", "r²SCAN relaxation in a fixed cell, 2 runs (spin-polarised, cell with vacuum): 1.9 min (48 atoms, 3 k-points, 8 steps) and 3.6 min (72 atoms, 8 k-points, 5 steps) on 16 vCPUs (AMD EPYC).", "r²SCAN single point, 8 runs (spin-polarised): from 23 s (24 atoms, 28 k-points) to 5.1 min (120 atoms, 4 k-points, cell with vacuum) on 16 vCPUs (AMD EPYC), summing to 19 min.", "r²SCAN single point, 2 runs (120 atoms, 25 k-points, spin-polarised, cell with vacuum): 20 to 31 min each on 32 vCPUs (Intel Xeon).", "r²SCAN single point with band energies (72 atoms, 10 k-points, bands at 17 k-points, spin-polarised, cell with vacuum): 5.7 min on 16 vCPUs (AMD EPYC).", "Together these used 88 vCPU-hours.", "These runs were for 8 cuts of its faces together."]}}